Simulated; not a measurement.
{"formula": "Ca2Al", "space_group": "C2/m", "property": "Bader charges", "method": {"name": "r²SCAN, with Bader's analysis of the density", "program": "our DFT code", "known_error": "In our tests on over 100 crystals, our DFT code's and VASP's mean charges of an element differed by 0.01 e in the median, and by about 0.3 e at most, in perchlorates, where our DFT code's match a calculation with all the electrons."}, "notes": ["Sites are numbered by element in the order of the structure's list, and are given only where an element's atoms differ by 0.05 e or more.", "A Bader charge is not an oxidation state: in a salt it's usually smaller, and in an alloy it also counts how the atoms share the space.", "Our own script averages the atoms' charges, and gives any maximum of the density on a bond between two like atoms of a non-metal or metalloid to those atoms.", "Electrons between the atoms, as in an electride, count as an atom's unless the density has a maximum there."], "values": {"mean_charges_e": {"Ca": 0.9, "Al": -1.8}, "charges_of_unlike_sites_e": {"Ca1": 0.57, "Ca2": 1.23}, "mean_basin_volumes_Å3": {"Ca": 28.4, "Al": 46.8}}, "structure": {"cell": {"a": 15.708, "b": 4.353, "c": 6.189, "beta": 101.37}, "sites": [["Ca", "4i", 0.0819, 0, 0.2928], ["Ca", "4i", 0.3453, 0, 0.1715], ["Al", "4i", 0.2664, 0, 0.6245]], "relaxed_in": "r²SCAN", "starting_structure": "a calculated one from the Alexandria database"}, "ground_state": {"method": "r²SCAN", "program": "our DFT code", "energy_above_hull_meV_per_atom": 40, "magnetic_order": "none"}, "run_times": {"this_property": ["Our DFT code, r²SCAN single point with Bader charges (6 atoms, 540 k-points): 5 s on 16 vCPUs (AMD EPYC)."]}}